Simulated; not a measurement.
{"formula": "CsSmSe4", "space_group": "P4/nbm", "property": "refractive index and optical absorption", "method": {"name": "r²SCAN+rVV10 by independent particles, moved to HSE06's gap, without excitons, local fields, phonons or spin–orbit coupling", "program": "our DFT code", "known_error": "We have no test with 4f electrons held in the core, and in our tests on 54 other crystals with direct gaps over 1.2 eV, it missed the refractive index measured below the gap by 3% on average."}, "notes": ["Local fields, which are strong in a molecule or a molecular ion, would lower the index most along its bonds, and can halve the birefringence. The 4f electrons of Sm are held in the core, so every transition from or to them is missing, and the real crystal can absorb light below these onsets.", "The onsets share the error of HSE06's gap. In our tests on six semiconductors with 4f electrons in the core, HSE06's gap was narrower than the measured one, mostly an edge of absorption, by 0.35 eV on average and by up to 0.6.", "The remaining notes are on the crystal's structure and ground state.", "Sm is calculated as trivalent, with its 4f electrons held in the core, so their moment and levels are left out. Its PAW file is pslibrary's, regenerated with an added f projector that was set by agreement with VASP.", "Sm's empty 4f level may really lie below the conduction band, and narrow the gap."], "caution": "The crystal's structure or ground state is in some doubt; see the notes after the results.", "structure": {"origin_choice": 2, "cell": {"a": 6.332, "c": 8.951}, "sites": [["Cs", "2a", 0.25, 0.25, 0], ["Sm", "2b", 0.25, 0.25, 0.5], ["Se", "8m", 0.1161, 0.8839, 0.3056]], "relaxed_in": "r²SCAN+rVV10", "starting_structure": "a calculated one from the Alexandria database"}, "values": {"refractive_index_at_long_wavelengths": 2.55, "electronic_permittivity": 6.49, "refractive_index_at_589_nm": 2.82, "refractive_index_at_589_nm_by_polarisation": {"across c": 3.02, "along c": 2.38}, "birefringence_at_long_wavelengths": 0.457, "birefringence_at_589_nm": 0.639, "abbe_number": null, "onset_of_direct_absorption_at_1_per_μm_eV": 2.35, "onset_above_band_gap_eV": 1.05, "onset_of_direct_absorption_at_10_per_μm_eV": 2.73, "direct_absorption_at_589_nm_per_μm": 0, "efficiency_of_an_ideal_solar_cell_0.5_μm_thick_by_direct_absorption_percent": 7.3}, "ground_state": {"method": "r²SCAN+rVV10", "program": "our DFT code", "energy_above_hull_meV_per_atom": 0, "magnetic_order_without_4f_moments": "none"}, "notes_on_the_results": {"notes": ["Every transition is moved up by 0.51 eV, which makes the least direct gap 1.98 eV, as in HSE06. The band gap in HSE06 is 1.31 eV, and without phonons nothing is absorbed between the two.", "The transition across r²SCAN+rVV10's least direct gap, at Γ, is forbidden or nearly so: its Kane energy 2|p|²/m is under 0.01 eV. The first transition at that point whose mean Kane energy is 1 eV or more lies 2.37 eV higher.", "Direct absorption that is under 1 per μm, but can still matter in a thick piece, begins at the least direct gap of 1.98 eV.", "Some polarisation reaches 1 per μm at 2.31 eV, and at 2.56 eV all of them do, a spread of 0.24 eV. By axis, it is first reached at 2.31 eV across c and 2.56 eV along c.", "Up to 9 eV, the mean ε₂, smoothed by 0.1 eV, has peaks of 3.7 at 3.2 eV, 10 at 4.3 eV and 7.0 at 6.7 eV.", "The mean index rises by 0.3417 from 656 to 486 nm, for an Abbe number of 5.3, which doesn't count, since the crystal absorbs at or near those wavelengths.", "Sunlight (AM1.5G) offers 35.7 mA/cm² above the band gap of 1.31 eV, of which a film 500 nm thick on a mirror, with no reflection at its front, absorbs 8.2 by direct transitions. With only the radiative loss of a perfect absorber with that gap, a film's efficiency would be 7.3%. With so indirect a gap a real film also absorbs with a phonon's help, as silicon does, and could be far more efficient.", "The remaining notes are on the crystal's structure and ground state.", "At its size, the gap in r²SCAN+rVV10 is typically 20 to 40% too narrow, by our tests, and can be under half the real one."]}, "run_times": {"this_property": ["Our DFT code, HSE06 single point with band energies (12 atoms, 75 k-points, bands at 6 k-points): 2.5 min on 16 vCPUs (AMD EPYC).", "Our DFT code, r²SCAN+rVV10 single point with independent-particle optics (12 atoms, 96 k-points, 48-point k-mesh for the optics, 158 bands, k·p interpolation between the k-points): 2.4 min on 4 vCPUs (Intel Xeon).", "Our DFT code, r²SCAN+rVV10 single point with independent-particle optics (12 atoms, 96 k-points, 1 k-point for the optics, 30 empty bands): 63 s on 4 vCPUs (Intel Xeon).", "Together these used 54 vCPU-minutes."]}}